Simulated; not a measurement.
{"series": "Loss of OSiMe3 from Zn(OSiMe3)Z as a radical, in the gas", "what_changes": "the ligand Z, which stays", "about": "These values are gathered from the members' own records, and the series may have further members that aren't given here. A pair of members is compared in the methods that have both. The methods disagree on it if two put it in opposite orders, each by more than any stated margin, and it's otherwise too close to tell if one is within that margin. Signs are counted likewise. A percentage is null where the mean size is within the margin. Agreement between methods doesn't show that they're right.", "quantities": [{"quantity": "the reaction's enthalpy at 298 K, in kJ/mol", "methods_and_checks": ["Single points, in Gaussian bases, on PBE0-D3(BJ) structures, with shared vibrational and spin–orbit terms. CCSD(T) is in a triple-zeta basis, with MP2's correction to quadruple zeta. A member may never have been made. The check that follows covers only the members that are marked as within it. On 36 measured main-group bond enthalpies (nearly all to H, halogens or alkyls, and none of them to Ga or In), ωB97M-V is off by a mean of 10 kJ/mol (3.1%), and passes the marks that were set beforehand."], "members": [{"member": "ZnH(OSiMe3) (Z = H)", "note": "ωB97M-V's reaction energy is 28 kJ/mol below CCSD(T)'s 486 (both electronic), so the main value is unsure.", "ωB97M-V": 445.9, "PBE0-D3(BJ)": 427.1, "r²SCAN-D4": 428.6, "ωB97M(2)": 458.1, "CCSD(T)": 474.0}, {"member": "ZnMe(OSiMe3) (Z = Me)", "note": "ωB97M-V's reaction energy is 26 kJ/mol below CCSD(T)'s 481 (both electronic), so the main value is unsure.", "ωB97M-V": 445.3, "PBE0-D3(BJ)": 427.2, "r²SCAN-D4": 428.0, "ωB97M(2)": 457.9, "CCSD(T)": 470.9}, {"member": "ZnCl(OSiMe3) (Z = Cl)", "note": "ωB97M-V's reaction energy is 28 kJ/mol below CCSD(T)'s 456 (both electronic), so the main value is unsure.", "ωB97M-V": 420.6, "PBE0-D3(BJ)": 402.9, "r²SCAN-D4": 402.9, "ωB97M(2)": 431.8, "CCSD(T)": 448.6}, {"member": "Zn(OSiMe3)2 (Z = OSiMe3, trimethylsiloxo)", "ωB97M-V": 428.5, "PBE0-D3(BJ)": 412.3, "r²SCAN-D4": 410.1, "ωB97M(2)": 436.0, "CCSD(T)": 448.8}], "agreement": {"margin": 4.0, "all methods": {"on_each_member's_sign": {"agree": 4, "disagree": 0}, "on_each_pair's_order": {"agree": 4, "disagree": 0, "too_close_to_tell": 2}}, "PBE0-D3(BJ) against ωB97M-V": {"on_each_member's_sign": {"agree": 4, "disagree": 0}, "on_each_pair's_order": {"agree": 5, "disagree": 0, "too_close_to_tell": 1}, "mean_difference": -17.7, "mean_absolute_difference_as_percent_of_the_mean_size": 4.1, "mean_absolute_difference_in_changes_between_members_as_percent_of_their_mean_size": 8.8}, "r²SCAN-D4 against ωB97M-V": {"on_each_member's_sign": {"agree": 4, "disagree": 0}, "on_each_pair's_order": {"agree": 5, "disagree": 0, "too_close_to_tell": 1}, "mean_difference": -17.7, "mean_absolute_difference_as_percent_of_the_mean_size": 4.1, "mean_absolute_difference_in_changes_between_members_as_percent_of_their_mean_size": 4.0}, "ωB97M(2) against ωB97M-V": {"on_each_member's_sign": {"agree": 4, "disagree": 0}, "on_each_pair's_order": {"agree": 5, "disagree": 0, "too_close_to_tell": 1}, "mean_difference": 10.9, "mean_absolute_difference_as_percent_of_the_mean_size": 2.5, "mean_absolute_difference_in_changes_between_members_as_percent_of_their_mean_size": 17.6}, "CCSD(T) against ωB97M-V": {"on_each_member's_sign": {"agree": 4, "disagree": 0}, "on_each_pair's_order": {"agree": 4, "disagree": 0, "too_close_to_tell": 2}, "mean_difference": 25.5, "mean_absolute_difference_as_percent_of_the_mean_size": 5.9, "mean_absolute_difference_in_changes_between_members_as_percent_of_their_mean_size": 27.8}}}, {"quantity": "the length of the bond that breaks, in Å", "methods_and_checks": ["Relaxed in PBE0-D3(BJ), in the DFT code. On 33 measured gas-phase bond lengths, PBE0-D3(BJ) is off by a mean of 0.009 Å (0.5%), and passes the marks that were set beforehand."], "members": [{"member": "ZnH(OSiMe3) (Z = H)", "PBE0-D3(BJ)": 1.748}, {"member": "ZnMe(OSiMe3) (Z = Me)", "PBE0-D3(BJ)": 1.755}, {"member": "ZnCl(OSiMe3) (Z = Cl)", "PBE0-D3(BJ)": 1.74}, {"member": "Zn(OSiMe3)2 (Z = OSiMe3, trimethylsiloxo)", "PBE0-D3(BJ)": 1.741}]}]}